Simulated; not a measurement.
{"material": "amorphous Hf₀.₈Mg₀.₂O₁.₁N₀.₄₇ on GaN", "family": "amorphous insulators on GaN and silicon carbide", "design": {"channel": "GaN", "host": "Hf", "guest": "Mg", "share": 0.2, "nitrogen": 0.3}, "what": "one periodic stack of amorphous Hf₀.₈Mg₀.₂O₁.₁N₀.₄₇ and GaN(0001), with two interfaces", "formula": "Ga120Hf36Mg9H18N144O54", "method": "Quenched from the melt with the learned potential PET-MAD, and partly relaxed in r²SCAN with the channel's inner planes held. The barriers use this stack's line-up, HSE06 edges for the channel, and dielectric-dependent PBE0 edges for the vibrating glass. The channel is two mirrored halves, whose backs are capped with hydrogen and face each other across a gap.", "check_against_measurements": {"summary": "Barriers for holes were compared with 18 photoemission values from three groups, mostly of simple oxides on GaN. A change of insulator within one group's values was 0.63 eV off, against 1.03 eV for predicting no change, but among the metal oxides alone it was hardly better than predicting no change. Barriers for electrons failed the same check (1.6 eV off, no better than no change), and oxynitrides, the interface's own dipole and the other properties are unchecked.", "properties": {"barrier for holes": {"bar": "missed, with an error in a change of 0.63 eV, where 0.5 was allowed and predicting no change gives 1.03", "least_change_taken_as_resolved": "0.65 eV"}}, "failed": {"barrier for electrons": "an error in a change of 1.63 eV, against a bar of 0.50 and 1.60 for predicting no change"}}, "known_limit": "Against 12 measured cases on GaN and SiC, ten of this method's conduction edges were within about 0.8 eV, as often high as low. MgO's was about 3 eV too low, and that of an oxide of Al and Ti 1.5 eV too high. So a change in the barrier for electrons between insulators was no better than predicting none.", "caveats": ["By our own rule, a cell is partly crystallised if its cations' strongest Bragg peak is over half a perfect crystal's. Glassy ones have 0.15 to 0.4 of it, and some lie between.", "The hybrid's gaps of these glasses can miss those of real films by about 2 eV either way. Silica's is 9.9 eV against a measured 8.9 (Afanas'ev and Stesmans, 2000), and MgO's barriers on GaN are 2.3 eV for holes and 0.1 for electrons, against a measured 1.2 and 2.8 (Supardan and colleagues, 2019)."], "against_photoemission": "This very pair wasn't compared. In the check's HfO₂ on GaN, the barrier for holes is 0.31 eV above the median of 2 series of measurements (whose values span 1.3 eV). Nitrogen moves the valence edge, and this design may miss by another amount.", "quench_ps": 13.8, "partly_crystallised": false, "strongest_bragg_peak_of_the_cations": 0.258, "barriers_ev": {"electrons": 0.952, "holes": 0.374}, "r2scan_gap_at_one_k_point_ev": 2.39, "largest_force_left_ev_angstrom": 0.106, "structure_from_learned_potential": {"lattice_angstrom": [[9.567, 5.524, 0.0], [-9.567, 5.524, 0.0], [0.0, 0.0, 44.704]], "sites_fractional": [["Ga", 0.993, 0.4964, 0.6253], ["Ga", 0.1597, 0.8311, 0.629], ["Ga", 0.9985, 0.0013, 0.6247], ["Ga", 0.1594, 0.33, 0.6284], ["Ga", 0.3263, 0.6637, 0.6287], ["Ga", 0.3319, 0.1673, 0.625], ["Ga", 0.4974, 0.4992, 0.6258], ["Ga", 0.6587, 0.8302, 0.6285], ["Ga", 0.4944, 0.9972, 0.6272], ["Ga", 0.664, 0.3341, 0.6291], ["Ga", 0.8314, 0.6682, 0.6294], ["Ga", 0.8282, 0.1651, 0.6278], ["N", 0.1627, 0.6663, 0.6137], ["N", 0.3294, 0.9971, 0.6133], ["N", 0.1652, 0.1684, 0.6121], ["N", 0.3283, 0.4988, 0.6138], ["N", 0.493, 0.8304, 0.614], ["N", 0.5001, 0.3342, 0.6126], ["N", 0.665, 0.6677, 0.6138], ["N", 0.8257, 0.997, 0.6138], ["N", 0.6615, 0.1641, 0.614], ["N", 0.8283, 0.5017, 0.6132], ["N", 0.9953, 0.8317, 0.6128], ["N", 0.9936, 0.3286, 0.6126], ["Ga", 0.1667, 0.6673, 0.5698], ["Ga", 0.3327, 0.999, 0.5695], ["Ga", 0.1667, 0.1675, 0.5688], ["Ga", 0.3324, 0.4999, 0.5698], ["Ga", 0.499, 0.8327, 0.5698], ["Ga", 0.5008, 0.3337, 0.5691], ["Ga", 0.6674, 0.6673, 0.5698], ["Ga", 0.8317, 0.9996, 0.5696], ["Ga", 0.6662, 0.1667, 0.5699], ["Ga", 0.8322, 0.5005, 0.5696], ["Ga", 0.9993, 0.8322, 0.5695], ["Ga", 0.9993, 0.3323, 0.5692], ["N", 0.0, 0.5, 0.5552], ["N", 0.1667, 0.8333, 0.5552], ["N", 0.0, 0.0, 0.5552], ["N", 0.1667, 0.3333, 0.5552], ["N", 0.3333, 0.6667, 0.5552], ["N", 0.3333, 0.1667, 0.5552], ["N", 0.5, 0.5, 0.5552], ["N", 0.6667, 0.8333, 0.5552], ["N", 0.5, 0.0, 0.5552], ["N", 0.6667, 0.3333, 0.5552], ["N", 0.8333, 0.6667, 0.5552], ["N", 0.8333, 0.1667, 0.5552], ["Ga", 0.0, 0.5, 0.5114], ["Ga", 0.1667, 0.8333, 0.5114], ["Ga", 0.0, 0.0, 0.5114], ["Ga", 0.1667, 0.3333, 0.5114], ["Ga", 0.3333, 0.6667, 0.5114], ["Ga", 0.3333, 0.1667, 0.5114], ["Ga", 0.5, 0.5, 0.5114], ["Ga", 0.6667, 0.8333, 0.5114], ["Ga", 0.5, 0.0, 0.5114], ["Ga", 0.6667, 0.3333, 0.5114], ["Ga", 0.8333, 0.6667, 0.5114], ["Ga", 0.8333, 0.1667, 0.5114], ["N", 0.1667, 0.6667, 0.4971], ["N", 0.3333, 1.0, 0.4971], ["N", 0.1667, 0.1667, 0.4971], ["N", 0.3333, 0.5, 0.4971], ["N", 0.5, 0.8333, 0.4971], ["N", 0.5, 0.3333, 0.4971], ["N", 0.6667, 0.6667, 0.4971], ["N", 0.8333, 1.0, 0.4971], ["N", 0.6667, 0.1667, 0.4971], ["N", 0.8333, 0.5, 0.4971], ["N", 0.0, 0.8333, 0.4971], ["N", 1.0, 0.3333, 0.4971], ["Ga", 0.1667, 0.6667, 0.4533], ["Ga", 0.3333, 1.0, 0.4533], ["Ga", 0.1667, 0.1667, 0.4533], ["Ga", 0.3333, 0.5, 0.4533], ["Ga", 0.5, 0.8333, 0.4533], ["Ga", 0.5, 0.3333, 0.4533], ["Ga", 0.6667, 0.6667, 0.4533], ["Ga", 0.8333, 1.0, 0.4533], ["Ga", 0.6667, 0.1667, 0.4533], ["Ga", 0.8333, 0.5, 0.4533], ["Ga", 0.0, 0.8333, 0.4533], ["Ga", 1.0, 0.3333, 0.4533], ["N", 0.0, 0.5, 0.439], ["N", 0.1667, 0.8333, 0.439], ["N", 0.0, 0.0, 0.439], ["N", 0.1667, 0.3333, 0.439], ["N", 0.3333, 0.6667, 0.439], ["N", 0.3333, 0.1667, 0.439], ["N", 0.5, 0.5, 0.439], ["N", 0.6667, 0.8333, 0.439], ["N", 0.5, 0.0, 0.439], ["N", 0.6667, 0.3333, 0.439], ["N", 0.8333, 0.6667, 0.439], ["N", 0.8333, 0.1667, 0.439], ["Ga", 0.0, 0.5, 0.3952], ["Ga", 0.1667, 0.8333, 0.3952], ["Ga", 0.0, 0.0, 0.3952], ["Ga", 0.1667, 0.3333, 0.3952], ["Ga", 0.3333, 0.6667, 0.3952], ["Ga", 0.3333, 0.1667, 0.3952], ["Ga", 0.5, 0.5, 0.3952], ["Ga", 0.6667, 0.8333, 0.3952], ["Ga", 0.5, 0.0, 0.3952], ["Ga", 0.6667, 0.3333, 0.3952], ["Ga", 0.8333, 0.6667, 0.3952], ["Ga", 0.8333, 0.1667, 0.3952], ["N", 0.1667, 0.6667, 0.3809], ["N", 0.3333, 1.0, 0.3809], ["N", 0.1667, 0.1667, 0.3809], ["N", 0.3333, 0.5, 0.3809], ["N", 0.5, 0.8333, 0.3809], ["N", 0.5, 0.3333, 0.3809], ["N", 0.6667, 0.6667, 0.3809], ["N", 0.8333, 1.0, 0.3809], ["N", 0.6667, 0.1667, 0.3809], ["N", 0.8333, 0.5, 0.3809], ["N", 0.0, 0.8333, 0.3809], ["N", 1.0, 0.3333, 0.3809], ["H", 0.3333, 1.0, 0.3581], ["H", 0.1667, 0.1667, 0.3581], ["H", 0.3333, 0.5, 0.3581], ["H", 0.5, 0.8333, 0.3581], ["H", 0.6667, 0.6667, 0.3581], ["H", 0.6667, 0.1667, 0.3581], ["H", 0.8333, 0.5, 0.3581], ["H", 0.0, 0.8333, 0.3581], ["H", 1.0, 0.3333, 0.3581], ["Ga", 0.004, 0.5009, 0.001], ["Ga", 0.1765, 0.8396, 0.0033], ["Ga", 0.0076, 0.0033, 0.9985], ["Ga", 0.173, 0.3355, 0.9984], ["Ga", 0.3375, 0.6681, 0.9998], ["Ga", 0.3372, 0.1697, 0.9987], ["Ga", 0.5071, 0.5051, 0.9998], ["Ga", 0.6728, 0.8349, 0.0002], ["Ga", 0.5033, 0.0039, 0.0003], ["Ga", 0.6717, 0.3356, 0.0001], ["Ga", 0.8421, 0.67, 0.0011], ["Ga", 0.8377, 0.1666, 0.0007], ["N", 0.1706, 0.6672, 0.015], ["N", 0.3422, 0.0088, 0.0153], ["N", 0.1729, 0.1707, 0.0141], ["N", 0.3384, 0.5024, 0.0141], ["N", 0.5039, 0.8366, 0.0138], ["N", 0.5048, 0.3364, 0.0136], ["N", 0.6728, 0.6692, 0.0148], ["N", 0.8385, 0.0015, 0.0144], ["N", 0.6714, 0.1686, 0.0139], ["N", 0.8373, 0.4999, 0.0143], ["N", 0.0073, 0.8378, 0.0146], ["N", 0.0046, 0.3336, 0.0137], ["Ga", 0.1674, 0.6663, 0.0585], ["Ga", 0.3351, 0.0022, 0.0587], ["Ga", 0.1675, 0.1672, 0.0576], ["Ga", 0.3337, 0.4999, 0.0578], ["Ga", 0.5005, 0.8337, 0.0579], ["Ga", 0.5002, 0.3335, 0.0576], ["Ga", 0.667, 0.6668, 0.0583], ["Ga", 0.8342, 0.0, 0.058], ["Ga", 0.6673, 0.1669, 0.0581], ["Ga", 0.8336, 0.4998, 0.0583], ["Ga", 0.0007, 0.8345, 0.0583], ["Ga", 0.0011, 0.3332, 0.0579], ["N", 0.0, 0.5, 0.0724], ["N", 0.1667, 0.8333, 0.0724], ["N", 0.0, 0.0, 0.0724], ["N", 0.1667, 0.3333, 0.0724], ["N", 0.3333, 0.6667, 0.0724], ["N", 0.3333, 0.1667, 0.0724], ["N", 0.5, 0.5, 0.0724], ["N", 0.6667, 0.8333, 0.0724], ["N", 0.5, 0.0, 0.0724], ["N", 0.6667, 0.3333, 0.0724], ["N", 0.8333, 0.6667, 0.0724], ["N", 0.8333, 0.1667, 0.0724], ["Ga", 0.0, 0.5, 0.1162], ["Ga", 0.1667, 0.8333, 0.1162], ["Ga", 0.0, 0.0, 0.1162], ["Ga", 0.1667, 0.3333, 0.1162], ["Ga", 0.3333, 0.6667, 0.1162], ["Ga", 0.3333, 0.1667, 0.1162], ["Ga", 0.5, 0.5, 0.1162], ["Ga", 0.6667, 0.8333, 0.1162], ["Ga", 0.5, 0.0, 0.1162], ["Ga", 0.6667, 0.3333, 0.1162], ["Ga", 0.8333, 0.6667, 0.1162], ["Ga", 0.8333, 0.1667, 0.1162], ["N", 0.1667, 0.6667, 0.1305], ["N", 0.3333, 1.0, 0.1305], ["N", 0.1667, 0.1667, 0.1305], ["N", 0.3333, 0.5, 0.1305], ["N", 0.5, 0.8333, 0.1305], ["N", 0.5, 0.3333, 0.1305], ["N", 0.6667, 0.6667, 0.1305], ["N", 0.8333, 1.0, 0.1305], ["N", 0.6667, 0.1667, 0.1305], ["N", 0.8333, 0.5, 0.1305], ["N", 0.0, 0.8333, 0.1305], ["N", 1.0, 0.3333, 0.1305], ["Ga", 0.1667, 0.6667, 0.1743], ["Ga", 0.3333, 1.0, 0.1743], ["Ga", 0.1667, 0.1667, 0.1743], ["Ga", 0.3333, 0.5, 0.1743], ["Ga", 0.5, 0.8333, 0.1743], ["Ga", 0.5, 0.3333, 0.1743], ["Ga", 0.6667, 0.6667, 0.1743], ["Ga", 0.8333, 1.0, 0.1743], ["Ga", 0.6667, 0.1667, 0.1743], ["Ga", 0.8333, 0.5, 0.1743], ["Ga", 0.0, 0.8333, 0.1743], ["Ga", 1.0, 0.3333, 0.1743], ["N", 0.0, 0.5, 0.1886], ["N", 0.1667, 0.8333, 0.1886], ["N", 0.0, 0.0, 0.1886], ["N", 0.1667, 0.3333, 0.1886], ["N", 0.3333, 0.6667, 0.1886], ["N", 0.3333, 0.1667, 0.1886], ["N", 0.5, 0.5, 0.1886], ["N", 0.6667, 0.8333, 0.1886], ["N", 0.5, 0.0, 0.1886], ["N", 0.6667, 0.3333, 0.1886], ["N", 0.8333, 0.6667, 0.1886], ["N", 0.8333, 0.1667, 0.1886], ["Ga", 0.0, 0.5, 0.2324], ["Ga", 0.1667, 0.8333, 0.2324], ["Ga", 0.0, 0.0, 0.2324], ["Ga", 0.1667, 0.3333, 0.2324], ["Ga", 0.3333, 0.6667, 0.2324], ["Ga", 0.3333, 0.1667, 0.2324], ["Ga", 0.5, 0.5, 0.2324], ["Ga", 0.6667, 0.8333, 0.2324], ["Ga", 0.5, 0.0, 0.2324], ["Ga", 0.6667, 0.3333, 0.2324], ["Ga", 0.8333, 0.6667, 0.2324], ["Ga", 0.8333, 0.1667, 0.2324], ["N", 0.1667, 0.6667, 0.2467], ["N", 0.3333, 1.0, 0.2467], ["N", 0.1667, 0.1667, 0.2467], ["N", 0.3333, 0.5, 0.2467], ["N", 0.5, 0.8333, 0.2467], ["N", 0.5, 0.3333, 0.2467], ["N", 0.6667, 0.6667, 0.2467], ["N", 0.8333, 1.0, 0.2467], ["N", 0.6667, 0.1667, 0.2467], ["N", 0.8333, 0.5, 0.2467], ["N", 0.0, 0.8333, 0.2467], ["N", 1.0, 0.3333, 0.2467], ["H", 0.3333, 1.0, 0.2695], ["H", 0.1667, 0.1667, 0.2695], ["H", 0.3333, 0.5, 0.2695], ["H", 0.5, 0.8333, 0.2695], ["H", 0.6667, 0.6667, 0.2695], ["H", 0.6667, 0.1667, 0.2695], ["H", 0.8333, 0.5, 0.2695], ["H", 0.0, 0.8333, 0.2695], ["H", 1.0, 0.3333, 0.2695], ["O", 0.0801, 0.4174, 0.7869], ["O", 0.9857, 0.4835, 0.6663], ["Hf", 0.281, 0.2074, 0.7993], ["O", 0.7253, 0.2494, 0.7894], ["N", 0.3488, 0.4354, 0.7933], ["Hf", 0.3693, 0.2151, 0.8722], ["Hf", 0.6758, 0.0483, 0.8075], ["O", 0.0172, 0.5044, 0.959], ["N", 0.9093, 0.9718, 0.7225], ["O", 0.8063, 0.0025, 0.8404], ["Hf", 0.7109, 0.6756, 0.9362], ["N", 0.6939, 0.5282, 0.7259], ["O", 0.6757, 0.5317, 0.8015], ["N", 0.3424, 0.167, 0.9552], ["Hf", 0.978, 0.1547, 0.6946], ["Hf", 0.3146, 0.9938, 0.9285], ["Hf", 0.6779, 0.8605, 0.8728], ["Hf", 0.6621, 0.1662, 0.6952], ["O", 0.8333, 0.1699, 0.9573], ["O", 0.997, 0.014, 0.666], ["O", 0.3372, 0.8757, 0.7249], ["O", 0.7986, 0.8372, 0.9056], ["O", 0.2475, 0.8397, 0.8526], ["O", 0.3681, 0.8496, 0.906], ["O", 0.4906, 0.1653, 0.7199], ["N", 0.5086, 0.1743, 0.9035], ["Hf", 0.8293, 0.4914, 0.6956], ["N", 0.5989, 0.7907, 0.7896], ["Hf", 0.9663, 0.4386, 0.8711], ["N", 0.043, 0.3181, 0.7264], ["Mg", 0.5259, 0.0294, 0.8737], ["N", 0.4772, 0.2625, 0.7789], ["Mg", 0.3253, 0.3306, 0.6831], ["O", 0.1671, 0.2017, 0.7624], ["Hf", 0.3142, 0.0156, 0.6911], ["N", 0.829, 0.6758, 0.6737], ["Mg", 0.4986, 0.5304, 0.8766], ["O", 0.6632, 0.3188, 0.9575], ["O", 0.1699, 0.5527, 0.9016], ["Mg", 0.8097, 0.6214, 0.7647], ["O", 0.3816, 0.1335, 0.8312], ["Hf", 0.5093, 0.3346, 0.9342], ["O", 0.67, 0.5395, 0.9006], ["Hf", 0.0882, 0.8402, 0.8744], ["Hf", 0.0567, 0.9865, 0.7574], ["Hf", 0.6835, 0.1825, 0.9281], ["N", 0.3659, 0.3585, 0.9042], ["O", 0.9225, 0.5285, 0.7717], ["N", 0.2125, 0.7352, 0.7868], ["O", 0.1401, 0.568, 0.8433], ["Hf", 0.1623, 0.671, 0.9384], ["N", 0.1825, 0.3462, 0.9552], ["O", 0.2398, 0.0074, 0.7775], ["Mg", 0.4122, 0.7748, 0.7783], ["Hf", 0.1536, 0.7191, 0.7428], ["O", 0.4935, 0.6876, 0.9018], ["O", 0.0234, 0.5655, 0.7164], ["O", 0.3453, 0.1791, 0.6663], ["O", 0.1199, 0.8049, 0.9158], ["Hf", 0.7332, 0.911, 0.7498], ["O", 0.2724, 0.6041, 0.7332], ["N", 0.1462, 0.3245, 0.6708], ["O", 0.0053, 0.3021, 0.849], ["O", 0.4878, 0.9885, 0.6716], ["Hf", 0.6392, 0.6376, 0.6936], ["Mg", 0.3032, 0.9314, 0.8118], ["Hf", 0.3208, 0.7021, 0.8683], ["Hf", 0.037, 0.6012, 0.8076], ["O", 0.3135, 0.6586, 0.6719], ["N", 0.0056, 0.1598, 0.9042], ["N", 0.6776, 0.8348, 0.9575], ["N", 0.2143, 0.0523, 0.8954], ["O", 0.2248, 0.2481, 0.8441], ["N", 0.5169, 0.511, 0.9561], ["Mg", 0.1983, 0.4269, 0.8258], ["Hf", 0.8518, 0.0079, 0.9332], ["O", 0.2296, 0.8505, 0.9637], ["O", 0.8597, 0.3306, 0.907], ["N", 0.6869, 0.7046, 0.8475], ["N", 0.3398, 0.6709, 0.9563], ["O", 0.4955, 0.4939, 0.668], ["Mg", 0.0028, 0.3361, 0.9373], ["Hf", 0.1362, 0.4895, 0.6935], ["O", 0.6168, 0.7987, 0.6698], ["N", 0.8198, 0.092, 0.7734], ["O", 0.569, 0.7268, 0.7245], ["O", 0.4828, 0.973, 0.7893], ["Hf", 0.8967, 0.3048, 0.7617], ["N", 0.1531, 0.8561, 0.6705], ["Hf", 0.516, 0.8432, 0.9361], ["O", 0.3855, 0.5751, 0.8469], ["Hf", 0.6067, 0.2982, 0.8155], ["O", 0.8294, 0.4352, 0.8389], ["O", 0.7839, 0.3133, 0.7249], ["O", 0.9789, 0.9283, 0.8595], ["Hf", 0.2275, 0.4071, 0.755], ["O", 0.0179, 0.7906, 0.7369], ["O", 0.5169, 0.0134, 0.9563], ["Hf", 0.765, 0.5699, 0.8566], ["Hf", 0.8712, 0.8609, 0.8185], ["O", 0.5553, 0.398, 0.8515], ["O", 0.1809, 0.0375, 0.717], ["O", 0.9468, 0.6234, 0.8793], ["Hf", 0.1676, 0.1724, 0.9308], ["O", 0.8182, 0.1496, 0.6715], ["N", 0.6836, 0.3298, 0.6707], ["O", 0.3721, 0.3904, 0.725], ["O", 0.5103, 0.8612, 0.8531], ["Hf", 0.4736, 0.8093, 0.6994], ["Hf", 0.5178, 0.3476, 0.7381], ["Hf", 0.0229, 0.136, 0.8604], ["O", 0.6275, 0.9851, 0.7217], ["Hf", 0.5371, 0.6026, 0.8105], ["O", 0.8557, 0.8223, 0.7737], ["Hf", 0.3473, 0.5034, 0.9345], ["Hf", 0.9956, 0.8654, 0.693], ["N", 0.668, 0.0043, 0.9058], ["Mg", 0.4225, 0.0557, 0.7579], ["O", 0.8476, 0.6674, 0.9601], ["O", 0.6281, 0.1488, 0.8401], ["O", 0.9497, 0.7214, 0.825], ["O", 0.0494, 0.033, 0.8057], ["N", 0.0144, 0.0232, 0.9569]]}, "structure_after_r2scan": {"lattice_angstrom": [[9.567, 5.524, 0.0], [-9.567, 5.524, 0.0], [0.0, 0.0, 44.704]], "sites_fractional": [["Ga", 0.9947, 0.4955, 0.6253], ["Ga", 0.1607, 0.8296, 0.6292], ["Ga", 0.9994, 0.9995, 0.6249], ["Ga", 0.1607, 0.3285, 0.6285], ["Ga", 0.3277, 0.6623, 0.6287], ["Ga", 0.333, 0.1653, 0.6252], ["Ga", 0.4982, 0.4976, 0.6259], ["Ga", 0.6594, 0.8283, 0.6288], ["Ga", 0.4955, 0.9956, 0.6276], ["Ga", 0.6653, 0.3324, 0.6296], ["Ga", 0.8322, 0.6665, 0.6296], ["Ga", 0.8295, 0.1636, 0.6281], ["N", 0.1641, 0.665, 0.6136], ["N", 0.3307, 0.9958, 0.6133], ["N", 0.1663, 0.1665, 0.6122], ["N", 0.3295, 0.4977, 0.6137], ["N", 0.4942, 0.8292, 0.614], ["N", 0.5012, 0.3327, 0.6127], ["N", 0.6657, 0.6662, 0.6138], ["N", 0.8267, 0.9957, 0.614], ["N", 0.6629, 0.1626, 0.6141], ["N", 0.8296, 0.5002, 0.6133], ["N", 0.996, 0.8304, 0.6129], ["N", 0.9945, 0.3273, 0.6127], ["Ga", 0.1669, 0.6672, 0.5699], ["Ga", 0.3329, 0.9989, 0.5696], ["Ga", 0.1669, 0.1674, 0.569], ["Ga", 0.3325, 0.4998, 0.5699], ["Ga", 0.4991, 0.8327, 0.57], ["Ga", 0.5011, 0.3335, 0.5694], ["Ga", 0.6676, 0.6671, 0.57], ["Ga", 0.8317, 0.9994, 0.5699], ["Ga", 0.6663, 0.1665, 0.5701], ["Ga", 0.8323, 0.5004, 0.5699], ["Ga", 0.9994, 0.8321, 0.5696], ["Ga", 0.9994, 0.3321, 0.5694], ["N", 0.0, 0.5, 0.5552], ["N", 0.1667, 0.8333, 0.5552], ["N", 0.0, 0.0, 0.5552], ["N", 0.1667, 0.3333, 0.5552], ["N", 0.3333, 0.6667, 0.5552], ["N", 0.3333, 0.1667, 0.5552], ["N", 0.5, 0.5, 0.5552], ["N", 0.6667, 0.8333, 0.5552], ["N", 0.5, 0.0, 0.5552], ["N", 0.6667, 0.3333, 0.5552], ["N", 0.8333, 0.6667, 0.5552], ["N", 0.8333, 0.1667, 0.5552], ["Ga", 0.0, 0.5, 0.5114], ["Ga", 0.1667, 0.8333, 0.5114], ["Ga", 0.0, 0.0, 0.5114], ["Ga", 0.1667, 0.3333, 0.5114], ["Ga", 0.3333, 0.6667, 0.5114], ["Ga", 0.3333, 0.1667, 0.5114], ["Ga", 0.5, 0.5, 0.5114], ["Ga", 0.6667, 0.8333, 0.5114], ["Ga", 0.5, 0.0, 0.5114], ["Ga", 0.6667, 0.3333, 0.5114], ["Ga", 0.8333, 0.6667, 0.5114], ["Ga", 0.8333, 0.1667, 0.5114], ["N", 0.1667, 0.6667, 0.4971], ["N", 0.3333, 1.0, 0.4971], ["N", 0.1667, 0.1667, 0.4971], ["N", 0.3333, 0.5, 0.4971], ["N", 0.5, 0.8333, 0.4971], ["N", 0.5, 0.3333, 0.4971], ["N", 0.6667, 0.6667, 0.4971], ["N", 0.8333, 1.0, 0.4971], ["N", 0.6667, 0.1667, 0.4971], ["N", 0.8333, 0.5, 0.4971], ["N", 0.0, 0.8333, 0.4971], ["N", 1.0, 0.3333, 0.4971], ["Ga", 0.1667, 0.6667, 0.4533], ["Ga", 0.3333, 1.0, 0.4533], ["Ga", 0.1667, 0.1667, 0.4533], ["Ga", 0.3333, 0.5, 0.4533], ["Ga", 0.5, 0.8333, 0.4533], ["Ga", 0.5, 0.3333, 0.4533], ["Ga", 0.6667, 0.6667, 0.4533], ["Ga", 0.8333, 1.0, 0.4533], ["Ga", 0.6667, 0.1667, 0.4533], ["Ga", 0.8333, 0.5, 0.4533], ["Ga", 0.0, 0.8333, 0.4533], ["Ga", 1.0, 0.3333, 0.4533], ["N", 0.0, 0.5, 0.439], ["N", 0.1667, 0.8333, 0.439], ["N", 0.0, 0.0, 0.439], ["N", 0.1667, 0.3333, 0.439], ["N", 0.3333, 0.6667, 0.439], ["N", 0.3333, 0.1667, 0.439], ["N", 0.5, 0.5, 0.439], ["N", 0.6667, 0.8333, 0.439], ["N", 0.5, 0.0, 0.439], ["N", 0.6667, 0.3333, 0.439], ["N", 0.8333, 0.6667, 0.439], ["N", 0.8333, 0.1667, 0.439], ["Ga", 0.0, 0.5, 0.3952], ["Ga", 0.1667, 0.8333, 0.3952], ["Ga", 0.0, 0.0, 0.3952], ["Ga", 0.1667, 0.3333, 0.3952], ["Ga", 0.3333, 0.6667, 0.3952], ["Ga", 0.3333, 0.1667, 0.3952], ["Ga", 0.5, 0.5, 0.3952], ["Ga", 0.6667, 0.8333, 0.3952], ["Ga", 0.5, 0.0, 0.3952], ["Ga", 0.6667, 0.3333, 0.3952], ["Ga", 0.8333, 0.6667, 0.3952], ["Ga", 0.8333, 0.1667, 0.3952], ["N", 0.1667, 0.6667, 0.3809], ["N", 0.3333, 1.0, 0.3809], ["N", 0.1667, 0.1667, 0.3809], ["N", 0.3333, 0.5, 0.3809], ["N", 0.5, 0.8333, 0.3809], ["N", 0.5, 0.3333, 0.3809], ["N", 0.6667, 0.6667, 0.3809], ["N", 0.8333, 1.0, 0.3809], ["N", 0.6667, 0.1667, 0.3809], ["N", 0.8333, 0.5, 0.3809], ["N", 0.0, 0.8333, 0.3809], ["N", 1.0, 0.3333, 0.3809], ["H", 0.3333, 1.0, 0.3581], ["H", 0.1667, 0.1667, 0.3581], ["H", 0.3333, 0.5, 0.3581], ["H", 0.5, 0.8333, 0.3581], ["H", 0.6667, 0.6667, 0.3581], ["H", 0.6667, 0.1667, 0.3581], ["H", 0.8333, 0.5, 0.3581], ["H", 0.0, 0.8333, 0.3581], ["H", 1.0, 0.3333, 0.3581], ["Ga", 0.0018, 0.5008, 0.001], ["Ga", 0.1746, 0.8392, 0.003], ["Ga", 0.005, 0.0033, 0.9983], ["Ga", 0.1707, 0.3354, 0.9982], ["Ga", 0.3348, 0.6682, 0.9994], ["Ga", 0.3347, 0.1689, 0.9983], ["Ga", 0.5047, 0.5049, 0.9995], ["Ga", 0.6703, 0.835, 0.0], ["Ga", 0.5014, 0.004, 0.0002], ["Ga", 0.6696, 0.3355, 0.0], ["Ga", 0.8397, 0.6699, 0.0012], ["Ga", 0.8353, 0.1669, 0.0006], ["N", 0.1685, 0.667, 0.015], ["N", 0.3402, 0.0083, 0.0153], ["N", 0.1707, 0.1704, 0.0141], ["N", 0.3365, 0.5026, 0.014], ["N", 0.5016, 0.8367, 0.0138], ["N", 0.5029, 0.3361, 0.0135], ["N", 0.6709, 0.6691, 0.0148], ["N", 0.8366, 0.002, 0.0144], ["N", 0.6694, 0.1689, 0.014], ["N", 0.8353, 0.5, 0.0144], ["N", 0.0057, 0.8378, 0.0145], ["N", 0.0026, 0.3337, 0.0138], ["Ga", 0.1672, 0.6664, 0.0584], ["Ga", 0.335, 0.0022, 0.0585], ["Ga", 0.1673, 0.1673, 0.0574], ["Ga", 0.3335, 0.5, 0.0576], ["Ga", 0.5001, 0.8336, 0.0577], ["Ga", 0.4998, 0.3335, 0.0575], ["Ga", 0.6667, 0.6668, 0.0581], ["Ga", 0.8341, 0.0001, 0.0578], ["Ga", 0.667, 0.1669, 0.058], ["Ga", 0.8334, 0.4998, 0.0582], ["Ga", 0.0005, 0.8346, 0.0581], ["Ga", 0.001, 0.3332, 0.0578], ["N", 0.0, 0.5, 0.0724], ["N", 0.1667, 0.8333, 0.0724], ["N", 0.0, 0.0, 0.0724], ["N", 0.1667, 0.3333, 0.0724], ["N", 0.3333, 0.6667, 0.0724], ["N", 0.3333, 0.1667, 0.0724], ["N", 0.5, 0.5, 0.0724], ["N", 0.6667, 0.8333, 0.0724], ["N", 0.5, 0.0, 0.0724], ["N", 0.6667, 0.3333, 0.0724], ["N", 0.8333, 0.6667, 0.0724], ["N", 0.8333, 0.1667, 0.0724], ["Ga", 0.0, 0.5, 0.1162], ["Ga", 0.1667, 0.8333, 0.1162], ["Ga", 0.0, 0.0, 0.1162], ["Ga", 0.1667, 0.3333, 0.1162], ["Ga", 0.3333, 0.6667, 0.1162], ["Ga", 0.3333, 0.1667, 0.1162], ["Ga", 0.5, 0.5, 0.1162], ["Ga", 0.6667, 0.8333, 0.1162], ["Ga", 0.5, 0.0, 0.1162], ["Ga", 0.6667, 0.3333, 0.1162], ["Ga", 0.8333, 0.6667, 0.1162], ["Ga", 0.8333, 0.1667, 0.1162], ["N", 0.1667, 0.6667, 0.1305], ["N", 0.3333, 1.0, 0.1305], ["N", 0.1667, 0.1667, 0.1305], ["N", 0.3333, 0.5, 0.1305], ["N", 0.5, 0.8333, 0.1305], ["N", 0.5, 0.3333, 0.1305], ["N", 0.6667, 0.6667, 0.1305], ["N", 0.8333, 1.0, 0.1305], ["N", 0.6667, 0.1667, 0.1305], ["N", 0.8333, 0.5, 0.1305], ["N", 0.0, 0.8333, 0.1305], ["N", 1.0, 0.3333, 0.1305], ["Ga", 0.1667, 0.6667, 0.1743], ["Ga", 0.3333, 1.0, 0.1743], ["Ga", 0.1667, 0.1667, 0.1743], ["Ga", 0.3333, 0.5, 0.1743], ["Ga", 0.5, 0.8333, 0.1743], ["Ga", 0.5, 0.3333, 0.1743], ["Ga", 0.6667, 0.6667, 0.1743], ["Ga", 0.8333, 1.0, 0.1743], ["Ga", 0.6667, 0.1667, 0.1743], ["Ga", 0.8333, 0.5, 0.1743], ["Ga", 0.0, 0.8333, 0.1743], ["Ga", 1.0, 0.3333, 0.1743], ["N", 0.0, 0.5, 0.1886], ["N", 0.1667, 0.8333, 0.1886], ["N", 0.0, 0.0, 0.1886], ["N", 0.1667, 0.3333, 0.1886], ["N", 0.3333, 0.6667, 0.1886], ["N", 0.3333, 0.1667, 0.1886], ["N", 0.5, 0.5, 0.1886], ["N", 0.6667, 0.8333, 0.1886], ["N", 0.5, 0.0, 0.1886], ["N", 0.6667, 0.3333, 0.1886], ["N", 0.8333, 0.6667, 0.1886], ["N", 0.8333, 0.1667, 0.1886], ["Ga", 0.0, 0.5, 0.2324], ["Ga", 0.1667, 0.8333, 0.2324], ["Ga", 0.0, 0.0, 0.2324], ["Ga", 0.1667, 0.3333, 0.2324], ["Ga", 0.3333, 0.6667, 0.2324], ["Ga", 0.3333, 0.1667, 0.2324], ["Ga", 0.5, 0.5, 0.2324], ["Ga", 0.6667, 0.8333, 0.2324], ["Ga", 0.5, 0.0, 0.2324], ["Ga", 0.6667, 0.3333, 0.2324], ["Ga", 0.8333, 0.6667, 0.2324], ["Ga", 0.8333, 0.1667, 0.2324], ["N", 0.1667, 0.6667, 0.2467], ["N", 0.3333, 1.0, 0.2467], ["N", 0.1667, 0.1667, 0.2467], ["N", 0.3333, 0.5, 0.2467], ["N", 0.5, 0.8333, 0.2467], ["N", 0.5, 0.3333, 0.2467], ["N", 0.6667, 0.6667, 0.2467], ["N", 0.8333, 1.0, 0.2467], ["N", 0.6667, 0.1667, 0.2467], ["N", 0.8333, 0.5, 0.2467], ["N", 0.0, 0.8333, 0.2467], ["N", 1.0, 0.3333, 0.2467], ["H", 0.3333, 1.0, 0.2695], ["H", 0.1667, 0.1667, 0.2695], ["H", 0.3333, 0.5, 0.2695], ["H", 0.5, 0.8333, 0.2695], ["H", 0.6667, 0.6667, 0.2695], ["H", 0.6667, 0.1667, 0.2695], ["H", 0.8333, 0.5, 0.2695], ["H", 0.0, 0.8333, 0.2695], ["H", 1.0, 0.3333, 0.2695], ["O", 0.084, 0.4088, 0.7857], ["O", 0.9903, 0.4843, 0.6661], ["Hf", 0.2816, 0.206, 0.7995], ["O", 0.738, 0.2584, 0.7907], ["N", 0.3493, 0.4297, 0.7934], ["Hf", 0.3651, 0.2153, 0.872], ["Hf", 0.6821, 0.0569, 0.8077], ["O", 0.0142, 0.5047, 0.9592], ["N", 0.9116, 0.9673, 0.7224], ["O", 0.8004, 0.0015, 0.8401], ["Hf", 0.7058, 0.6757, 0.9363], ["N", 0.6984, 0.5282, 0.7258], ["O", 0.6786, 0.5315, 0.8018], ["N", 0.3383, 0.1664, 0.9551], ["Hf", 0.9798, 0.1499, 0.6946], ["Hf", 0.3097, 0.9933, 0.9282], ["Hf", 0.672, 0.8591, 0.8724], ["Hf", 0.6636, 0.1624, 0.6957], ["O", 0.8297, 0.1706, 0.9576], ["O", 0.9987, 0.009, 0.6659], ["O", 0.336, 0.869, 0.7258], ["O", 0.7917, 0.8373, 0.9058], ["O", 0.2352, 0.8325, 0.852], ["O", 0.363, 0.8494, 0.9061], ["O", 0.4916, 0.1586, 0.7199], ["N", 0.5037, 0.175, 0.9039], ["Hf", 0.8335, 0.4903, 0.6955], ["N", 0.605, 0.7874, 0.7899], ["Hf", 0.9601, 0.4348, 0.8708], ["N", 0.0452, 0.3134, 0.7257], ["Mg", 0.5253, 0.032, 0.8741], ["N", 0.4806, 0.2595, 0.7788], ["Mg", 0.3276, 0.3252, 0.6834], ["O", 0.17, 0.1979, 0.7621], ["Hf", 0.3154, 0.0098, 0.6913], ["N", 0.8295, 0.6713, 0.6736], ["Mg", 0.495, 0.531, 0.8766], ["O", 0.6591, 0.3195, 0.9577], ["O", 0.1681, 0.5511, 0.9021], ["Mg", 0.8128, 0.6217, 0.7646], ["O", 0.3803, 0.1329, 0.8315], ["Hf", 0.506, 0.3348, 0.9342], ["O", 0.6639, 0.538, 0.9012], ["Hf", 0.0805, 0.8399, 0.8741], ["Hf", 0.0605, 0.9837, 0.7575], ["Hf", 0.6805, 0.1828, 0.9281], ["N", 0.3616, 0.359, 0.9042], ["O", 0.9403, 0.5463, 0.7728], ["N", 0.2191, 0.7363, 0.7886], ["O", 0.1357, 0.5624, 0.8437], ["Hf", 0.1564, 0.6703, 0.9378], ["N", 0.1783, 0.3462, 0.9553], ["O", 0.2406, 0.0043, 0.7781], ["Mg", 0.4188, 0.7774, 0.7803], ["Hf", 0.15, 0.7077, 0.7446], ["O", 0.487, 0.6876, 0.9016], ["O", 0.022, 0.5548, 0.7174], ["O", 0.347, 0.1738, 0.6663], ["O", 0.1157, 0.8046, 0.9153], ["Hf", 0.7353, 0.9073, 0.7497], ["O", 0.2738, 0.5988, 0.7323], ["N", 0.1494, 0.3217, 0.6708], ["O", 0.9954, 0.2969, 0.8486], ["O", 0.4892, 0.9854, 0.6715], ["Hf", 0.639, 0.6332, 0.6937], ["Mg", 0.309, 0.935, 0.8126], ["Hf", 0.3164, 0.6997, 0.8684], ["Hf", 0.0414, 0.6161, 0.8101], ["O", 0.3158, 0.656, 0.6714], ["N", 0.0008, 0.1602, 0.9044], ["N", 0.6728, 0.8346, 0.9576], ["N", 0.2102, 0.0522, 0.8953], ["O", 0.2213, 0.2483, 0.8443], ["N", 0.5121, 0.5112, 0.9561], ["Mg", 0.1957, 0.4243, 0.8252], ["Hf", 0.8464, 0.0078, 0.9332], ["O", 0.2248, 0.8493, 0.9635], ["O", 0.8556, 0.3297, 0.9072], ["N", 0.682, 0.7027, 0.8481], ["N", 0.3355, 0.6714, 0.9562], ["O", 0.4966, 0.4898, 0.6678], ["Mg", 0.9988, 0.3358, 0.937], ["Hf", 0.1392, 0.4874, 0.6935], ["O", 0.6169, 0.7938, 0.6698], ["N", 0.8203, 0.0909, 0.7728], ["O", 0.5703, 0.7228, 0.7246], ["O", 0.4889, 0.9761, 0.7897], ["Hf", 0.902, 0.3015, 0.7615], ["N", 0.154, 0.85, 0.6706], ["Hf", 0.5103, 0.8432, 0.9362], ["O", 0.3822, 0.5751, 0.8466], ["Hf", 0.6108, 0.3015, 0.8156], ["O", 0.8271, 0.4376, 0.8392], ["O", 0.7813, 0.3093, 0.7255], ["O", 0.97, 0.9289, 0.8601], ["Hf", 0.2306, 0.4023, 0.7548], ["O", 0.0226, 0.7874, 0.7366], ["O", 0.5138, 0.0128, 0.9568], ["Hf", 0.7606, 0.5693, 0.8576], ["Hf", 0.8669, 0.8633, 0.8181], ["O", 0.5532, 0.3983, 0.8516], ["O", 0.1827, 0.0334, 0.7167], ["O", 0.9434, 0.6209, 0.8799], ["Hf", 0.1625, 0.1715, 0.9308], ["O", 0.8207, 0.1468, 0.6714], ["N", 0.6868, 0.3269, 0.671], ["O", 0.3785, 0.386, 0.725], ["O", 0.5037, 0.8615, 0.8535], ["Hf", 0.4723, 0.8039, 0.7002], ["Hf", 0.5239, 0.343, 0.7379], ["Hf", 0.0196, 0.1363, 0.8605], ["O", 0.6292, 0.9805, 0.7215], ["Hf", 0.5369, 0.5984, 0.8105], ["O", 0.8601, 0.8211, 0.7736], ["Hf", 0.3418, 0.5026, 0.9342], ["Hf", 0.9965, 0.8598, 0.6931], ["N", 0.6637, 0.005, 0.906], ["Mg", 0.4199, 0.0493, 0.7578], ["O", 0.8421, 0.6677, 0.9603], ["O", 0.6284, 0.1511, 0.8405], ["O", 0.9488, 0.7279, 0.827], ["O", 0.0489, 0.0313, 0.8059], ["N", 0.0097, 0.0229, 0.9568]]}, "definitions": "The barrier for holes is the channel's valence edge less the insulator's, and that for electrons is the insulator's conduction edge less the channel's. By our own rule, the glass's valence edge passes over one filled level for every 20 anions, which in oxides usually puts it 0.2 to 0.7 eV under the highest, and with nitrogen can put it further. Its conduction edge passes over up to as many empty levels that are spread over fewer than ten atoms.", "run_times": ["r²SCAN and HSE06 on the channel's crystal (4 atoms): 11 s on 16 vCPUs (Intel Xeon).", "melt, quench and vibrations of the glass with PET-MAD, 6 runs (103 atoms): 2,665 to 5,043 s each on 4 vCPUs (AMD EPYC).", "r²SCAN relaxation of the glass in the DFT code, 6 runs (103 atoms): 160 to 564 s each on 16 vCPUs (AMD EPYC, Intel Xeon).", "levels of the glass in the DFT code, once with HSE06 and twice with dielectric-dependent PBE0, 6 runs (103 atoms): 505 to 885 s each on 16 vCPUs (AMD EPYC, Intel Xeon).", "melt and quench of the insulator on the channel with PET-MAD, 10 runs (291 atoms): 1,194 to 2,089 s each on 16 vCPUs (AMD EPYC).", "r²SCAN relaxation of the stack in the DFT code, 10 runs (381 atoms): 440 to 851 s each on 16 vCPUs (AMD EPYC, Intel Xeon)."]}